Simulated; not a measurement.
{"formula": "Pt6AuGa", "space_group": "P4/mmm", "property": "relaxed structure and formation energy", "method": {"name": "r²SCAN", "program": "our DFT code", "known_error": "On alloys and other crystals with few anions or none in our tests, it missed measured formation enthalpies by 0.05 eV per atom and volumes by 1.5% on average. Its competing phases and elements may have used any of our builds. Put on one zero, their energies agreed within 0.13 meV per atom in nine of ten, but about one magnetic run in fifty ended in another state."}, "notes": ["A learned potential took the relaxation's first steps, and DFT finished it. No distortion of lower symmetry was looked for, except any that an order of spins or orbitals brings, so the crystal may be unstable against one.", "The values with spin–orbit coupling rest on a further run, with no atom moved. All the others leave it out. In our tests on six compounds, our DFT code and VASP differed by 0.01 eV per atom on average in the coupling's effect on the formation energy.", "The hull is built from a list of measured and predicted phases of these elements, in the same method. Most of those were relaxed by a learned potential and then loosely by DFT, which in a few left the potential's cell as it was.", "In our tests the cohesive energies of 22 transition metals missed by 0.4 eV per atom on average, and a compound carries its elements' errors in proportion.", "The states at the Fermi level are averaged over about 0.1 eV.", "A label such as Pt1 counts that element's sites, in the structure's order.", "The formation energy is relative to fcc Pt, fcc Au and α-Ga.", "Our list of phases has no other structure of this formula, so none was compared."], "structure": {"cell": {"a": 3.944, "c": 7.903}, "sites": [["Pt", "1a", 0, 0, 0], ["Pt", "1b", 0, 0, 0.5], ["Pt", "4i", 0, 0.5, 0.2603], ["Au", "1c", 0.5, 0.5, 0], ["Ga", "1d", 0.5, 0.5, 0.5]], "relaxed_in": "r²SCAN", "before_relaxation": {"source": "a calculated one from the Alexandria database", "space_group": "P4/mmm", "cell": {"a": 3.991, "c": 7.927}, "sites": [["Pt", "1a", 0, 0, 0], ["Pt", "1b", 0, 0, 0.5], ["Pt", "4i", 0, 0.5, 0.2601], ["Au", "1c", 0.5, 0.5, 0], ["Ga", "1d", 0.5, 0.5, 0.5]]}}, "values": {"formation_energy_eV_per_atom": -0.184, "energy_above_hull_meV_per_atom": 55, "cohesive_energy_eV_per_atom": 5.23, "band_gap_eV": 0.0, "states_at_fermi_level_per_eV_per_atom": 1.03, "unenhanced_sommerfeld_coefficient_mJ_per_K2_per_mol_of_atoms": 2.42, "density_g_per_cm3": 19.41, "volume_Å3_per_atom": 15.37, "magnetic_order": "none", "formation_energy_with_spin_orbit_eV_per_atom": -0.17, "band_gap_with_spin_orbit_eV": 0.0, "states_at_fermi_level_with_spin_orbit_per_eV_per_atom": 0.91, "dimensions_of_bonding": 3, "is_polar": false, "nearest_neighbours_Å": {"Pt–Ga": 2.73, "Pt–Pt": 2.73, "Pt–Au": 2.79}, "neighbours": {"Pt1": "4 Au at 2.79 Å and 8 Pt at 2.85 Å [cuboctahedron]", "Pt2": "8 Pt at 2.73 Å and 4 Ga at 2.79 Å [cuboctahedron]", "Pt3": "8 Pt (2 at 2.73, 4 at 2.79 and 2 at 2.85 Å), 2 Ga at 2.73 Å and 2 Au at 2.85 Å [cuboctahedron]", "Au": "12 Pt (4 at 2.79 and 8 at 2.85 Å) [cuboctahedron]", "Ga": "12 Pt (8 at 2.73 and 4 at 2.79 Å) [cuboctahedron]"}, "shortest_distances_of_other_pairs_Å": {"Au–Au": 3.94, "Ga–Ga": 3.94, "Au–Ga": 3.95}, "lowest_mixture_of_other_formulas": [{"formula": "Pt3Ga", "space_group": "P4/mbm", "share_of_atoms": 0.5, "formation_energy_eV_per_atom": -0.48, "structure_is_from": "the Materials Project"}, {"formula": "Pt", "share_of_atoms": 0.375}, {"formula": "Au", "share_of_atoms": 0.125}], "energy_above_that_mixture_meV_per_atom": 55}, "notes_on_the_results": {"notes": ["No lower state came from starting with parallel or opposed spins."]}, "run_times": {"relaxation_and_ground_state": ["The learned potential PET-MAD, first guess at the structure, which DFT may not use (8 atoms): 8 s on 4 vCPUs (AMD EPYC).", "Our DFT code, r²SCAN single point, 11 runs (8 atoms): from 8 s (294 k-points, light settings) to 18 s (294 k-points, spin-polarised, light settings) on 4 vCPUs (AMD EPYC), summing to 2.4 min.", "Our DFT code, r²SCAN relaxation (8 atoms, 294 k-points, 5 steps): 20 s on 4 vCPUs (AMD EPYC).", "Our DFT code, r²SCAN relaxation (8 atoms, 810 k-points, 4 steps): 10 s on 16 vCPUs (AMD EPYC).", "Our DFT code, r²SCAN single point with band energies (8 atoms, 384 k-points, bands at 186 k-points): 20 s on 4 vCPUs (AMD EPYC).", "Our DFT code, r²SCAN single point with density of states (8 atoms, 144 k-points, 1,152-point k-mesh for the density of states): 15 s on 4 vCPUs (AMD EPYC).", "Our DFT code, r²SCAN+SOC single point with density of states (8 atoms, 144 k-points, 1,152-point k-mesh for the density of states): 18 s on 16 vCPUs (AMD EPYC).", "Together these used 21 vCPU-minutes."]}}